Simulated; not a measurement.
{"formula": "C10H10FN2O2V", "space_group": "C2/c", "property": "band gap", "method": {"name": "HSE06, without phonons or spin–orbit coupling, but for the values that name the coupling", "program": "dft", "known_error": "In our tests on crystals of molecules or rare-gas atoms, HSE06's gap was 2 to 4.6 eV narrower than our G₀W₀'s and 3.8 narrower than one measured band gap, though 0.3 above one edge of absorption."}, "notes": ["HSE06's band edges were sought on its k-mesh, at points where the ground state's bands lie at or near their edges, and where its own levels pointed to a narrower gap. So a place that symmetry doesn't fix is usually taken from those bands, and is only rough.", "Coordinates of k are in the reciprocal axes of the conventional cell."], "values": {"band_gap_eV": 4.87, "gap_type": "indirect", "valence_top_at": "Γ", "conduction_bottom_at": "near k = (0.53, 0, −0.09)", "least_direct_gap_eV": 4.9, "least_direct_gap_at": "Γ", "band_gap_with_spin_orbit_eV": 4.87}, "structure": {"cell": {"a": 11.916, "b": 10.805, "c": 7.842, "beta": 98.01}, "sites": [["N", "8f", 0.1674, 0.1207, 0.1853], ["H", "8f", 0.0329, 0.3963, 0.9451], ["H", "8f", 0.094, 0.2111, 0.7917], ["H", "8f", 0.137, 0.0525, 0.5778], ["H", "8f", 0.1697, 0.427, 0.507], ["H", "8f", 0.2108, 0.292, 0.2881], ["V", "4e", 0, 0.1438, 0.25], ["C", "8f", 0.1166, 0.3932, 0.9065], ["C", "8f", 0.1501, 0.2893, 0.8221], ["C", "8f", 0.193, 0.4897, 0.9434], ["C", "8f", 0.1995, 0.0205, 0.1037], ["C", "8f", 0.2415, 0.2139, 0.2218], ["O", "8f", 0.0454, 0.2279, 0.4165], ["F", "4e", 0, 0.9741, 0.25]], "relaxed_in": "r²SCAN+rVV10", "starting_structure": "a measured one from the Crystallography Open Database"}, "ground_state": {"method": "r²SCAN+rVV10", "program": "dft", "energy_above_hull_meV_per_atom": 210, "band_gap_eV": 3.64, "magnetic_order": "none"}, "notes_on_the_results": {"notes": ["At their nearest, the two edges' k-points lie 0.28 Å⁻¹ apart.", "Spin–orbit coupling doesn't change the gap in r²SCAN on this structure, and so is taken not to change HSE06's.", "The remaining notes are on the crystal's structure and ground state.", "Its volume ends 5% smaller than in the measured structure from which it began. The calculation leaves out thermal and zero-point expansion."]}, "run_times": {"this_property": ["HSE06 single point with band energies (52 atoms, 12 k-points, bands at 5 k-points): 34 s on 16 vCPUs (AMD EPYC).", "r²SCAN single point, 2 runs (52 atoms): 8 s (24 k-points) and 11 s (80 k-points) on 16 vCPUs (AMD EPYC).", "r²SCAN single point with band energies, 2 runs (52 atoms, 24 k-points): 9 s (bands at 25 k-points) and 12 s (bands at 68 k-points) on 16 vCPUs (AMD EPYC).", "r²SCAN+SOC single point with band energies (52 atoms, 24 k-points, with a search for the band edges over many further k-points): 21 s on 16 vCPUs (AMD EPYC).", "Together these used 25 vCPU-minutes.", "Of these, the runs added for a study of the band edges with spin–orbit coupling (methods run: r²SCAN, r²SCAN+SOC) used 16 vCPU-minutes.", "A calculation may also rest on runs that weren't added for it."]}}